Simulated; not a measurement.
{"title": "Later ligand exchange, on amorphous SiO₂ with 4.1 OH per nm²: first POCl₃ binds at O–H and loses Cl as HCl; and in this step the grafted group loses Cl as HCl to another O–H", "sort": "later ligand exchange", "process": "Steps of this sort occur in a precursor's half-cycle of atomic layer deposition. These molecules and this surface are one of many combinations that were calculated for comparison, and need not be a working process.", "equation": "O–H* + O–POCl₂* → (O)₂POCl* + HCl", "notation": "A star marks what is bound to the surface. The atoms before a grafted atom count the surface's hydrogens that its ligands have taken, and it may be bonded to more.", "surface": "amorphous SiO₂ with 4.1 OH per nm², carrying the product of O–H* + POCl₃ → O–POCl₂* + HCl. Its P atom is bonded to one O of the face's own", "molecules": ["POCl₃, phosphoryl chloride", "HCl, hydrogen chloride"], "series": [{"series": "on amorphous SiO₂ with 4.1 OH per nm²: first MOCl₃ binds at O–H and loses Cl as HCl; and in this step the grafted group loses Cl as HCl to another O–H", "what_changes": "the central atom M", "here": "P"}, {"series": "on amorphous SiO₂ with 4.1 OH per nm²: first POL₃ binds at O–H and loses L as HL; and in this step the grafted group loses L as HL to another O–H", "what_changes": "the ligand L", "here": "Cl"}, {"series": "on amorphous SiO₂ with 4.1 OH per nm²: first a precursor of P binds at O–H and loses Cl as HCl; and in this step the grafted group loses Cl as HCl to another O–H", "what_changes": "the rest of the precursor", "here": "POCl₃"}], "method": {"slab": "The slab was cut from a glass that the learned potential PET-MAD-S 1.6 quenched from the melt, and that r²SCAN+rVV10 relaxed to zero stress. Its lower part is held, and the cut bonds there are capped with H or OH. That potential chose which silanols to condense, and annealed the top, and r²SCAN+rVV10 then chose among several forms. This is one patch of 1.5 nm² of one glass, whose sites differ from each other and from other patches'. It has strained small rings, and hollows about 5 Å deep. The first exchange was kept to silanols with another Si's within 3.2 Å, so that a second is in reach. For this record DFT relaxed all but the 34 held atoms of the slab's 104 (Si₂₉PH₁₁O₆₁Cl₂), in a periodic cell of 12.05 by 12.04 Å at 91° (1.45 nm²) that is 25 Å high.", "dft": "Plane-wave PAW DFT in our DFT code, with a cutoff of 540 eV (around which the plane waves fade out), the Γ point alone, Gaussian smearing of 0.01 eV and a dipole correction. Each gas is one molecule in a box, at the same cutoff. Structures were converged on r²SCAN+rVV10's own forces, to 0.03 eV/Å unless a doubt says otherwise, by our optimiser, in which a learned potential only chooses the next point. Each energy is then a single point with a search for lower electronic states, magnetic ones included. The values in HSE06-D3(BJ), rev-vdW-DF2, RPBE and ωB97M-V are such single points on r²SCAN+rVV10's structures, and not those methods' own minima or saddles. RPBE has no dispersion term, so can put a state that dispersion binds, as it does a large adsorbed molecule, far too high.", "search": "Paths were searched with the potential PET-MAD (PET-MAD-S 1.6, learned from r²SCAN without spin), with D3(BJ) added. From 12 choices of reacting atoms it relaxed 210 poses with the bonds half made, tried to climb from 32 of them to saddles, and drove the bonds from 20 other starts, and found 47 paths, repeats included. The choices were of these sorts: at an OH bonded to one Si, with that group's own hydrogen; at an OH bonded to one Si, whose proton is passed on by an OH bonded to one Si. A second learned potential made 175 further searches for saddles. 4 of the lowest paths were then tried in DFT. The record gives one that runs downhill from the gas if there is one, and otherwise the lowest, preferring those without side reactions. Each saddle has a negative curvature in DFT, and was followed down on both sides. A lower path, or another reaction altogether, may exist.", "clusters": "A value “on a cluster” is the slab's in ωB97M-V, plus the named method's less ωB97M-V's on H9Cl2O4PSi2, which is cut from each structure around the reacting atoms, with H on its 7 cut bonds. A gas is its own cluster. Those runs are our DFT code's, all-electron and scalar-relativistic, with the functionals in x2c-TZVPPall with added diffuse functions, and with no counterpoise correction. CCSD(T) is on restricted Hartree–Fock orbitals, with a frozen core and frozen natural orbitals, in x2c-TZVPPall, and MP2 adds the step to x2c-QZVPPall with diffuse functions, without extrapolating. Whatever the cluster leaves out, such as most of a molecule's binding by dispersion, stays the hybrid's. As a test of the cut, the change from r²SCAN+rVV10 to ωB97M-V in the barrier differs by 0.01 eV between cluster and slab, or 1% of that value.", "zero_point_terms": "They are harmonic, from the vibrations of 11 atoms at and around the reacting bonds, with all the others held. Each is for r²SCAN+rVV10's own states, and needn't suit a method whose value is between others.", "warnings": "The optimiser's points go through the program's interface for dynamics, which can warn of a trajectory's energy whenever the search jumps to an unrelated structure. A real change of electronic state at a given structure shows against its single point, and is then listed as a doubt."}, "known_errors": ["This sort of step missed our check against measurements. Against 4 measured apparent activation energies, of silanes with silica's OH and of water with Al–CH₃, with zero-point terms added, r²SCAN+rVV10 was off by 0.27 eV on average (31% of their mean size), and too low in 2. On the same structures the error was 0.26 eV (30%) in HSE06-D3(BJ), 0.28 eV (33%) in rev-vdW-DF2, 0.48 eV (56%) in RPBE. Of 5 differences over 0.3 eV between those cases, r²SCAN+rVV10 had the right sign in 3, and was off by 0.45 eV (55%) on average. One reference was measured in supercritical CO₂, and one is our slope through two measured rates. No barrier of a metal precursor, or on a nitride, was checked. As a rough test of energies, one molecule's ligand exchanges in r²SCAN+rVV10 released this share of a whole cycle's measured heat, which includes the film's condensation: 72% for Al₂O₃.", "In 97 random steps of this kind, searched with one potential, a second search with twice the tries found a path more than 0.1 eV lower, or one with no barrier, in 16, where barriers averaged 0.9 eV. Three slower ones hadn't ended, and neither search can find a mechanism that wasn't among its routes.", "On our structures, mostly of non-metals, VASP's single points repeated 133 of r²SCAN+rVV10's barriers to 0.008 eV on average (1% of their mean size), and 159 reaction energies to 0.012 eV (1%). A finer k-mesh moved such values by under 0.01 eV on average (under 1%), and by 0.17 eV at most.", "Energies are electronic ones, extrapolated to no smearing, with no zero-point, thermal or entropy terms and no spin–orbit coupling. They hold for this slab and coverage, and the slab's size wasn't varied for this case."], "reacting_bonds": {"site_and_mechanism": "at an OH bonded to one Si, whose proton is passed on by an OH bonded to one Si", "bonds_to_form": ["H99–Cl104", "P101–O96", "H97–O98"], "bonds_to_break": ["O98–H99", "P101–Cl104", "O96–H97"]}, "outcome": "One saddle was found on the path.", "values": [{"quantity": "barrier", "definition": "The energy of the saddle less that of the surface before the step.", "eV": {"r²SCAN+rVV10": 1.92, "CCSD(T) on a cluster": 2.12, "HSE06-D3(BJ)": 2.0, "rev-vdW-DF2": 1.79, "RPBE": 2.04, "ωB97M-V": 2.07}, "agreement": "The slab's 4 methods with dispersion span 0.28 eV, or 15% of r²SCAN+rVV10's value.", "zero_point_term_to_add_eV": {"r²SCAN+rVV10": -0.06}}, {"quantity": "reverse barrier", "definition": "The energy of the saddle less that of the path's end.", "eV": {"r²SCAN+rVV10": 1.88, "CCSD(T) on a cluster": 2.21, "HSE06-D3(BJ)": 1.96, "rev-vdW-DF2": 1.71, "RPBE": 1.94, "ωB97M-V": 2.09}, "agreement": "The slab's 4 methods with dispersion span 0.38 eV, or 20% of r²SCAN+rVV10's value.", "zero_point_term_to_add_eV": {"r²SCAN+rVV10": 0.01}}, {"quantity": "reaction energy", "definition": "The energy of the products apart less that of the surface before the step. It's negative where the step releases energy. The surface after was relaxed from this path's end, and may not be in its lowest form.", "eV": {"r²SCAN+rVV10": 0.31, "CCSD(T) on a cluster": 0.14, "HSE06-D3(BJ)": 0.31, "rev-vdW-DF2": 0.31, "RPBE": 0.1, "ωB97M-V": 0.23}, "agreement": "The slab's 4 methods with dispersion agree on the sign, and span 0.08 eV, or 26% of r²SCAN+rVV10's value. RPBE, without dispersion, has the same sign as r²SCAN+rVV10.", "zero_point_term_to_add_eV": {"r²SCAN+rVV10": -0.13}}, {"quantity": "reaction energy to the lowest product found", "definition": "The same equation's energy, to the lowest product of a separate search over sites and conformers, which a learned potential proposed and DFT relaxed. No path to that product was calculated. This case's series take this value. Its route or site, before it relaxed: at an OH bonded to one Si, with that group's own hydrogen. In it O96 is bonded to P101 and Si72; P101 is bonded to O102, O96, O100 and Cl104.", "eV": {"r²SCAN+rVV10": 0.21, "HSE06-D3(BJ)": 0.2, "rev-vdW-DF2": 0.22, "RPBE": 0.0, "ωB97M-V": 0.13}, "agreement": "The slab's 4 methods with dispersion agree on the sign, and span 0.09 eV, or 43% of r²SCAN+rVV10's value."}, {"quantity": "reaction energy before anything leaves", "definition": "The energy of the path's end less that of the surface before the step.", "eV": {"r²SCAN+rVV10": 0.04, "CCSD(T) on a cluster": -0.09, "HSE06-D3(BJ)": 0.04, "rev-vdW-DF2": 0.08, "RPBE": 0.1, "ωB97M-V": -0.02}, "agreement": "The slab's 4 methods with dispersion lie on both sides of zero, and span 0.10 eV. RPBE, without dispersion, has the same sign as r²SCAN+rVV10. CCSD(T) on a cluster has the opposite sign to r²SCAN+rVV10.", "zero_point_term_to_add_eV": {"r²SCAN+rVV10": -0.08}}, {"quantity": "desorption energy of what leaves", "definition": "The energy of the products apart less that of the path's end. It includes the surface's relaxation afterwards, and no barrier to it was searched for.", "eV": {"r²SCAN+rVV10": 0.27, "CCSD(T) on a cluster": 0.24, "HSE06-D3(BJ)": 0.27, "rev-vdW-DF2": 0.23, "RPBE": 0.0, "ωB97M-V": 0.24}, "agreement": "The slab's 4 methods with dispersion agree on the sign, and span 0.04 eV, or 15% of r²SCAN+rVV10's value.", "zero_point_term_to_add_eV": {"r²SCAN+rVV10": -0.05}}], "rate_constants": {"about": "log₁₀ of rates in s⁻¹ over one saddle at one site, by harmonic transition-state theory. Each takes its method's energies, and r²SCAN+rVV10's quantum vibrations of the atoms that the zero-point terms cover, with those under 50 cm⁻¹ raised to that. The spread is that of the methods with dispersion. It isn't the whole error, since tunnelling, other paths, anharmonic motion and the other atoms' entropy are left out. None is given where a barrier is too low for the theory, or from a molecule that the method binds by under 3kT. They haven't been checked against measurements, and aren't rates of growth or etching.", "tables": [{"of": "From the surface before the step over the saddle.", "rates": [{"celsius": 100, "log10_per_second": {"r²SCAN+rVV10": -13.2, "CCSD(T) on a cluster": -15.9, "HSE06-D3(BJ)": -14.3, "rev-vdW-DF2": -11.5, "RPBE": -14.8, "ωB97M-V": -15.3}, "spread_in_decades": 4.4}, {"celsius": 200, "log10_per_second": {"r²SCAN+rVV10": -8.0, "CCSD(T) on a cluster": -10.1, "HSE06-D3(BJ)": -8.8, "rev-vdW-DF2": -6.6, "RPBE": -9.2, "ωB97M-V": -9.6}, "spread_in_decades": 3.5}, {"celsius": 300, "log10_per_second": {"r²SCAN+rVV10": -4.6, "CCSD(T) on a cluster": -6.3, "HSE06-D3(BJ)": -5.3, "rev-vdW-DF2": -3.4, "RPBE": -5.6, "ωB97M-V": -5.9}, "spread_in_decades": 2.9}, {"celsius": 400, "log10_per_second": {"r²SCAN+rVV10": -2.2, "CCSD(T) on a cluster": -3.7, "HSE06-D3(BJ)": -2.8, "rev-vdW-DF2": -1.2, "RPBE": -3.1, "ωB97M-V": -3.3}, "spread_in_decades": 2.5}]}, {"of": "Backwards from the path's end over the saddle. The molecule can desorb instead, so this doesn't rank gases by how readily they react.", "rates": [{"celsius": 100, "log10_per_second": {"r²SCAN+rVV10": -14.4, "CCSD(T) on a cluster": -18.9, "HSE06-D3(BJ)": -15.5, "rev-vdW-DF2": -12.1, "RPBE": null, "ωB97M-V": -17.3}, "spread_in_decades": 6.8}, {"celsius": 200, "log10_per_second": {"r²SCAN+rVV10": -9.1, "CCSD(T) on a cluster": -12.6, "HSE06-D3(BJ)": -10.0, "rev-vdW-DF2": -7.3, "RPBE": null, "ωB97M-V": -11.4}, "spread_in_decades": 5.3}, {"celsius": 300, "log10_per_second": {"r²SCAN+rVV10": -5.7, "CCSD(T) on a cluster": -8.6, "HSE06-D3(BJ)": -6.4, "rev-vdW-DF2": -4.2, "RPBE": null, "ωB97M-V": -7.5}, "spread_in_decades": 4.4}, {"celsius": 400, "log10_per_second": {"r²SCAN+rVV10": -3.3, "CCSD(T) on a cluster": -5.7, "HSE06-D3(BJ)": -3.9, "rev-vdW-DF2": -2.0, "RPBE": null, "ωB97M-V": -4.8}, "spread_in_decades": 3.7}]}]}, "states": {"about": "All of these are r²SCAN+rVV10's, unless a key names another method. An atom's number is its place in the cell, and a bonded neighbour is any atom within about 1.3 times the sum of the covalent radii, which at a saddle can be a mere contact. Energies count from the surface before the step, with any arriving gas far away. An imaginary wavenumber is from DFT's curvature along a direction that the optimiser's model gave, so its size is a lower limit. Stiff vibrations are the harmonic ones above 1300 cm⁻¹, of the atoms around the reacting bonds alone. A slab's gap and edges are those of the whole thin slab at its k-points, surface states and underside included, so they aren't the material's own. Where a molecule has no bound empty level, its LUMO is a state of its box. The dipole is the whole cell's, and is positive where its positive end is on top.", "in_order": [{"state": "the surface before the step", "is": "a minimum", "energy_eV": 0.0, "lengths_Å": {"H99–Cl104": 3.8, "P101–O96": 3.09, "H97–O98": 1.78, "O98–H99": 0.97, "P101–Cl104": 1.99, "O96–H97": 0.97}, "stiff_vibrations_per_cm": [3559, 3619], "bonded_neighbours_Å": {"O96": "H97 0.97, Si72 1.60", "H97": "O96 0.97", "O98": "H99 0.97, Si74 1.62", "H99": "O98 0.97", "P101": "O102 1.47, O100 1.54, Cl104 1.99, Cl103 2.00", "Cl104": "P101 1.99"}, "bader_charges_e": {"O96": -1.5, "H97": 0.66, "O98": -1.46, "H99": 0.65, "P101": 3.51, "Cl104": -0.61}, "gap_eV": {"r²SCAN+rVV10": 5.96, "HSE06-D3(BJ)": 7.21}, "band_edges_from_the_vacuum_eV": {"r²SCAN+rVV10": {"highest_filled": -8.07, "lowest_empty": -2.12}, "HSE06-D3(BJ)": {"highest_filled": -9.01, "lowest_empty": -1.8}}, "dipole_e_Å": -0.44}, {"state": "the path's start", "is": "a minimum", "energy_eV": 0.0, "lengths_Å": {"H99–Cl104": 3.8, "P101–O96": 3.09, "H97–O98": 1.77, "O98–H99": 0.97, "P101–Cl104": 1.99, "O96–H97": 0.97}}, {"state": "the saddle", "is": "a saddle", "energy_eV": 1.92, "lengths_Å": {"H99–Cl104": 2.11, "P101–O96": 1.83, "H97–O98": 1.38, "O98–H99": 0.99, "P101–Cl104": 2.32, "O96–H97": 1.08}, "angles_deg": {"O98–H99–Cl104": 131, "P101–Cl104–H99": 87, "Cl104–P101–O96": 82, "H97–O96–P101": 106, "H99–O98–H97": 97, "O96–H97–O98": 167}, "imaginary_wavenumber_per_cm": 73, "stiff_vibrations_per_cm": [1514, 1840, 3368], "bonded_neighbours_Å": {"O96": "H97 1.08, Si72 1.69, P101 1.83", "H97": "O96 1.08", "O98": "H99 0.99, Si74 1.64", "H99": "O98 0.99", "P101": "O102 1.47, O100 1.63, O96 1.83, Cl103 2.05, Cl104 2.32", "Cl104": "P101 2.32"}, "bader_charges_e": {"O96": -1.51, "H97": 0.67, "O98": -1.45, "H99": 0.65, "P101": 3.29, "Cl104": -0.54}, "gap_eV": {"r²SCAN+rVV10": 4.02, "HSE06-D3(BJ)": 5.09}, "dipole_e_Å": -1.04}, {"state": "the path's end", "is": "a minimum", "energy_eV": 0.04, "lengths_Å": {"H99–Cl104": 1.3, "P101–O96": 1.59, "H97–O98": 0.96, "O98–H99": 1.92, "P101–Cl104": 4.38, "O96–H97": 1.99}, "stiff_vibrations_per_cm": [1331, 2738, 3801], "bonded_neighbours_Å": {"O96": "P101 1.59, Si72 1.66", "H97": "O98 0.96", "O98": "H97 0.96, Si74 1.62", "H99": "Cl104 1.30", "P101": "O102 1.45, O100 1.56, O96 1.59, Cl103 1.99", "Cl104": "H99 1.30"}, "bader_charges_e": {"O96": -1.63, "H97": 0.63, "O98": -1.44, "H99": 0.35, "P101": 3.71, "Cl104": -0.38}, "gap_eV": {"r²SCAN+rVV10": 5.45, "HSE06-D3(BJ)": 6.38}, "dipole_e_Å": -0.94}, {"state": "the surface after the step", "is": "a minimum", "lengths_Å": {"P101–O96": 1.59, "H97–O98": 0.96, "O96–H97": 2.0}, "stiff_vibrations_per_cm": [1335, 3857], "bonded_neighbours_Å": {"O96": "P101 1.59, Si72 1.67", "H97": "O98 0.96", "O98": "H97 0.96, Si74 1.60", "P101": "O102 1.45, O100 1.56, O96 1.59, Cl103 2.00"}, "bader_charges_e": {"O96": -1.63, "H97": 0.62, "O98": -1.44, "P101": 3.7}, "gap_eV": {"r²SCAN+rVV10": 6.14, "HSE06-D3(BJ)": 7.28}, "band_edges_from_the_vacuum_eV": {"r²SCAN+rVV10": {"highest_filled": -8.3, "lowest_empty": -2.16}, "HSE06-D3(BJ)": {"highest_filled": -9.22, "lowest_empty": -1.94}}, "dipole_e_Å": -0.7}, {"state": "the leaving gas", "is": "a molecule of HCl", "lengths_Å": {"H99–Cl104": 1.28}, "stiff_vibrations_per_cm": [2969], "bonded_neighbours_Å": {"H99": "Cl104 1.28", "Cl104": "H99 1.28"}, "bader_charges_e": {"H99": 0.29, "Cl104": -0.29}, "homo_lumo_gap_eV": {"r²SCAN+rVV10": 7.77, "HSE06-D3(BJ)": 8.29}}]}, "structures": {"about": "Positions in Å of the reacting groups and the atoms that hold them, with the vacuum along +z. The slab is periodic in its plane, so two bonded atoms may be printed a cell apart. The minima and saddles are r²SCAN+rVV10's.", "the path's start": "Si72 8.18 6.46 14.73; Si74 7.45 1.80 14.85; O96 8.31 5.16 15.65; H97 7.67 4.43 15.72; O98 7.51 2.73 16.18; H99 8.39 2.82 16.59; O100 11.30 5.21 15.68; P101 11.00 4.44 16.98; O102 10.24 3.19 16.84; Cl103 12.82 4.08 17.73; Cl104 10.18 5.73 18.25", "the saddle": "Si72 8.29 6.49 14.71; Si74 7.38 1.90 14.78; O96 8.60 5.09 15.60; H97 7.90 4.27 15.69; O98 7.25 3.07 15.92; H99 7.46 3.00 16.88; O100 11.01 5.26 15.60; P101 9.99 4.70 16.74; O102 10.31 3.26 16.75; Cl103 10.61 6.13 18.06; Cl104 8.24 4.40 18.25", "the path's end": "Si72 8.29 6.49 14.68; Si74 7.37 1.83 14.84; O96 8.63 5.09 15.52; H97 7.35 3.67 16.08; O98 7.15 2.74 16.17; H99 7.95 1.92 17.71; O100 11.10 5.44 15.81; P101 9.89 4.63 16.37; O102 10.09 3.19 16.36; Cl103 9.55 5.38 18.18; Cl104 8.45 1.19 18.66"}, "run_times": ["search for the lowest product with the learned potential PET-MAD and D3(BJ), 2 runs (104 to 106 atoms): 699 to 812 s each on 16 vCPUs (AMD EPYC).", "first guesses at the step's saddles with the learned potential PET-MAD and D3(BJ), 2 runs (104 to 106 atoms): 456 to 584 s each on 16 vCPUs (AMD EPYC).", "relaxations with a learned potential, and not DFT, 2 runs (102 to 104 atoms): 19 to 64 s each on one shared H100.", "checks of the proposed structures with the learned potential PET-MAD and D3(BJ), 3 runs (104 to 106 atoms): 30 to 118 s each on 8 vCPUs (AMD EPYC).", "r²SCAN+rVV10 relaxation in our DFT code, with the learned potential PET-MAD choosing the steps, 11 runs (101 to 104 atoms): 40 to 87 s each on 16 vCPUs (AMD EPYC, Intel Xeon).", "r²SCAN+rVV10 single point in our DFT code, with a search for lower electronic states, 14 runs (101 to 104 atoms): 39 to 111 s each on 16 vCPUs (AMD EPYC, AMD EPYC 9755, Intel Xeon).", "r²SCAN+rVV10 relaxation of a molecule in our DFT code, with the learned potential PET-MAD choosing the steps, 2 runs (2 to 5 atoms): 18 to 49 s each on 8 vCPUs (Intel Xeon).", "r²SCAN+rVV10 single point of a molecule in our DFT code, with a search for lower electronic states, 2 runs (2 to 5 atoms): 17 to 66 s each on 8 vCPUs (AMD EPYC 9755, Intel Xeon).", "search for the step's paths with the learned potential PET-MAD and D3(BJ) (104 atoms): 4,148 s on 16 vCPUs (AMD EPYC).", "searches for saddles and their ends with a learned potential, and not DFT, 3 runs (104 atoms): 35 to 335 s each on one shared H100.", "turning groups about their bonds, with no energies: 2 s on 4 vCPUs (AMD EPYC).", "r²SCAN+rVV10 search for saddles and their ends in our DFT code, with the learned potential PET-MAD choosing the steps (104 atoms): 599 s on 16 vCPUs (AMD EPYC).", "rev-vdW-DF2 single point in our DFT code, with a search for lower electronic states, 2 runs (102 to 104 atoms): 46 to 117 s each on 16 vCPUs (AMD EPYC, Intel Xeon).", "RPBE single point in our DFT code, with a search for lower electronic states, 2 runs (102 to 104 atoms): 23 to 58 s each on 16 vCPUs (AMD EPYC, Intel Xeon).", "HSE06-D3(BJ) single point in our DFT code, with a search for lower electronic states (102 atoms): 168 s on 16 vCPUs (AMD EPYC).", "ωB97M-V single point in our DFT code, with a search for lower electronic states, 2 runs (102 to 104 atoms): 471 to 608 s each on 16 vCPUs (AMD EPYC, Intel Xeon).", "rev-vdW-DF2 single point of a molecule in our DFT code, with a search for lower electronic states (2 atoms): 15 s on 8 vCPUs (AMD EPYC 9755).", "RPBE single point of a molecule in our DFT code, with a search for lower electronic states (2 atoms): 8 s on 8 vCPUs (AMD EPYC 9755).", "HSE06-D3(BJ) single point of a molecule in our DFT code, with a search for lower electronic states (2 atoms): 13 s on 8 vCPUs (AMD EPYC 9755).", "ωB97M-V single point of a molecule in our DFT code, with a search for lower electronic states (2 atoms): 55 s on 8 vCPUs (AMD EPYC 9755).", "HSE06-D3(BJ) single point in our DFT code, with a search for lower electronic states (104 atoms): 14 s on one H100.", "rev-vdW-DF2 single points on 3 structures in our DFT code, with a search for lower electronic states (104 atoms): 230 s on 16 vCPUs (Intel Xeon).", "RPBE single points on 3 structures in our DFT code, with a search for lower electronic states (104 atoms): 71 s on 16 vCPUs (AMD EPYC).", "HSE06-D3(BJ) single points on 3 structures in our DFT code, with a search for lower electronic states (104 atoms): 53 s on one H100.", "ωB97M-V single points on 3 structures in our DFT code, with a search for lower electronic states (104 atoms): 1,732 s on 16 vCPUs (AMD EPYC).", "r²SCAN+rVV10 force constants by finite differences in our DFT code, 4 runs (102 to 104 atoms): 785 to 954 s each on 16 vCPUs (AMD EPYC 9755, Intel Xeon, Intel Xeon Platinum 8488C).", "r²SCAN+rVV10 force constants by finite differences in our DFT code (2 atoms): 39 s on 8 vCPUs (AMD EPYC 9755).", "single points of a molecule or a capped cluster in HSE06-D3(BJ), ωB97M-V, r²SCAN+rVV10, in a triple-zeta basis, in our DFT code, 5 runs (2 to 18 atoms): 10 to 235 s each on 8 vCPUs (Intel Xeon).", "CCSD(T) of a molecule or a capped cluster in a triple-zeta basis, with MP2 in a quadruple-zeta one, in our DFT code, 4 runs (16 to 18 atoms): 54 to 341 s each on 16 vCPUs (AMD EPYC, AMD EPYC 9755, Intel Xeon).", "CCSD(T) of a molecule or a capped cluster in a triple-zeta basis, with MP2 in a quadruple-zeta one, in our DFT code (2 atoms): 40 s on 8 vCPUs (Intel Xeon)."]}